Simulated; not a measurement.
{"material": "amorphous Al₀.₈Be₀.₂O₁.₄ on 4H-SiC", "family": "amorphous insulators on GaN and silicon carbide", "design": {"channel": "4H-SiC", "host": "Al", "guest": "Be", "share": 0.2, "nitrogen": 0}, "what": "band alignment of amorphous Al₀.₈Be₀.₂O₁.₄ on 4H-SiC(0001)", "method": "The line-up is the mean of 10 stacks in r²SCAN, and the insulator's edges are the median of 6 vibrating cells in dielectric-dependent PBE0. All were quenched with the learned potential PET-MAD. The channel's edges are HSE06's, with spin–orbit coupling. The code is our DFT code, but for the channel's lattice and spin–orbit shift and the permittivity, which are VASP's. The interfaces are abrupt, with no interlayer. A stack has a gap if r²SCAN gives it over 0.3 eV at its one k-point. The others are averaged in, and the barriers are unsound if they are the majority. VASP is version 6.6.1, in our patched build r9 for the channel, and our patched build r10 for the permittivity. Stacks and cells of the glass are tested by their structures, with limits of our own, and those that fail are left out of the means. A stack fails if no chain of bonds leads through its insulator, if it holds a molecule of N₂, or if it partly crystallised. A cell of the glass fails for either of the last two reasons, and also counts as partly crystallised if neighbouring cations' bond-order vectors q₆ overlap by over 0.5 on average. One with a bond between two anions is also run in r²SCAN on 2×2×2 k-points, and fails unless it has a gap of at least 0.5 eV there. Any that fail several tests are counted under only one. The method's own check against measurements was made without these tests. PET-MAD gives forces in two ways, as the gradient of its energy and by a quicker direct prediction, which needn't agree with it. The glass alone was quenched with the gradient. The stacks, and the glasses in the method's own check against measurements, were quenched with the direct forces. On average, the middles of the stacks' films are 93% as dense as the glass. The optical permittivity is from r²SCAN in VASP.", "check_against_measurements": {"summary": "Barriers for holes were compared with 18 photoemission values from three groups, mostly of simple oxides on GaN. A change of insulator within one group's values was 0.63 eV off, against 1.03 eV for predicting no change, but among the metal oxides alone it was hardly better than predicting no change. Barriers for electrons failed the same check (1.6 eV off, no better than no change), and oxynitrides, the interface's own dipole and the other properties are unchecked.", "properties": {"barrier for holes": {"bar": "missed, with an error in a change of 0.63 eV, where 0.5 was allowed and predicting no change gives 1.03", "least_change_taken_as_resolved": "0.65 eV"}}, "failed": {"barrier for electrons": "an error in a change of 1.63 eV, against a bar of 0.50 and 1.60 for predicting no change"}}, "known_limit": "Against 12 measured cases on GaN and SiC, ten of this method's conduction edges were within about 0.8 eV, as often high as low. MgO's was about 3 eV too low, and that of an oxide of Al and Ti 1.5 eV too high. So a change in the barrier for electrons between insulators was no better than predicting none.", "caveats": ["By our own rule, a cell is partly crystallised if its cations' strongest Bragg peak is over half a perfect crystal's. Glassy ones have 0.15 to 0.4 of it, and some lie between.", "The hybrid's gaps of these glasses can miss those of real films by about 2 eV either way. Silica's is 9.9 eV against a measured 8.9 (Afanas'ev and Stesmans, 2000), and MgO's barriers on GaN are 2.3 eV for holes and 0.1 for electrons, against a measured 1.2 and 2.8 (Supardan and colleagues, 2019)."], "against_photoemission": "This very pair wasn't compared. In the check's Al₂O₃ on 4H-SiC, the insulator's conduction edge over the channel's valence edge is 0.82 eV below one group's measured value, and the barrier for holes is 0.71 eV above one group's measured value. This design may miss by another amount.", "percent_of_stacks_with_a_gap": 100.0, "channel_gap_ev": 3.137, "values": {"electron_barrier_ev": 1.076, "hole_barrier_ev": 2.938, "insulator_gap_ev": 7.15, "density_g_cm3": 2.856, "optical_permittivity": 2.664}, "standard_errors_of_sampling": {"electron_barrier_ev": 0.061, "hole_barrier_ev": 0.059, "insulator_gap_ev": 0.048, "density_g_cm3": 0.025, "optical_permittivity": 0.016}, "tests_of_the_structures": {"stacks": {"calculated": 10, "passed": 10}, "cells_of_the_glass": {"calculated": 6, "passed": 6}}, "definitions": "The barrier for holes is the channel's valence edge less the insulator's, and that for electrons is the insulator's conduction edge less the channel's. By our own rule, the glass's valence edge passes over one filled level for every 20 anions, which in oxides usually puts it 0.2 to 0.7 eV under the highest, and with nitrogen can put it further. Its conduction edge passes over up to as many empty levels that are spread over fewer than ten atoms.", "run_times": ["r²SCAN and HSE06 on the channel's crystal in our DFT code (8 atoms): 8 s on 16 vCPUs (Intel Xeon).", "melt and quench of the insulator on the channel with PET-MAD, 10 runs (300 atoms): 827 to 1,998 s each on 16 vCPUs (AMD EPYC, Intel Xeon).", "r²SCAN relaxation of the stack in our DFT code, 10 runs (396 atoms): 160 to 632 s each on 16 vCPUs (Intel Xeon).", "melt, quench and vibrations of the glass with PET-MAD, on its energy's gradient, 6 runs (132 atoms): 3,872 to 4,116 s each on 4 vCPUs (Intel Xeon).", "r²SCAN relaxation of the glass in our DFT code, 6 runs (132 atoms): 118 to 235 s each on 16 vCPUs (AMD EPYC).", "levels of the glass in our DFT code, once with HSE06 and twice with dielectric-dependent PBE0, 6 runs (132 atoms): 149 to 251 s each on 16 vCPUs (AMD EPYC, Intel Xeon)."]}